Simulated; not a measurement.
{"formula": "HfS3", "space_group": "Cmcm", "property": "Bader charges", "method": {"name": "r²SCAN+rVV10, with Bader's analysis of the density", "program": "our DFT code", "known_error": "In our tests on over 100 crystals, our DFT code's and VASP's mean charges of an element differed by 0.01 e in the median, and by about 0.3 e at most, in perchlorates, where our DFT code's match a calculation with all the electrons."}, "notes": ["Sites are numbered by element in the order of the structure's list, and are given only where an element's atoms differ by 0.05 e or more.", "A Bader charge is not an oxidation state: in a salt it's usually smaller, and in an alloy it also counts how the atoms share the space.", "Our own script averages the atoms' charges, and gives any maximum of the density on a bond between two like atoms of a non-metal or metalloid to those atoms.", "The values leave out spin–orbit coupling.", "The remaining notes are on the crystal's structure and ground state.", "The gap in r²SCAN+rVV10 is typically 20 to 30% too narrow, by our tests."], "caution": "The crystal's structure or ground state is in some doubt; see the notes after the results.", "values": {"mean_charges_e": {"Hf": 2.18, "S": -0.73}, "charges_of_unlike_sites_e": {"S1": -1.15, "S2": -0.52}, "mean_basin_volumes_Å3": {"Hf": 11.8, "S": 23.9}}, "structure": {"cell": {"a": 5.1, "b": 18.193, "c": 3.596}, "sites": [["Hf", "4c", 0, 0.1742, 0.25], ["S", "4c", 0, 0.7239, 0.25], ["S", "8g", 0.2042, 0.9111, 0.25]], "relaxed_in": "r²SCAN+rVV10", "starting_structure": "a calculated one from the Alexandria database"}, "ground_state": {"method": "r²SCAN+rVV10", "program": "our DFT code", "energy_above_hull_meV_per_atom": 8, "magnetic_order": "none"}, "notes_on_the_results": {"notes": ["The remaining notes are on the crystal's structure and ground state.", "The crystal lies 8 meV per atom above another structure of this formula, one from the Materials Project in space group P2_1/m."]}, "run_times": {"this_property": ["Our DFT code, r²SCAN+rVV10 single point with Bader charges (8 atoms, 224 k-points): 17 s on 4 vCPUs (AMD EPYC)."]}}